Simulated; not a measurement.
{"material": "amorphous P₀.₇Sn₀.₃O₂.₃₅ on InP", "family": "amorphous insulators on silicon, germanium and other cubic channels", "design": {"channel": "InP", "host": "P", "guest": "Sn", "share": 0.3, "nitrogen": 0}, "what": "one periodic stack of amorphous P₀.₇Sn₀.₃O₂.₃₅ and InP(001), with two interfaces", "formula": "In48Sn14O120P72", "method": "A stack is periodic, with two abrupt interfaces on InP(001), and has no native oxide, interlayer, hydrogen or fixed charge. Both of the channel's faces end in In. The insulator has just enough extra anions to take the electrons of the faces' cut bonds. The insulator was melted and quenched between the faces by the learned potential PET-MAD, with every mass set to 25 u, under restraints that keep the channel whole, its back bonds free of anions, the anions apart and the film unpolarised. Then r²SCAN relaxed it for up to about eight steps at one k-point, with the channel's inner planes held, and lined up the two sides by the potentials at their atoms. The insulator's edges are medians over 6 cells of the glass alone, which PET-MAD quenched and r²SCAN relaxed. They are from PBE0 with 1/ε∞ of exact exchange, in one snapshot of PET-MAD's zero-point and 300 K vibrations. The channel's edges are HSE06's at r²SCAN's lattice, with the valence edge raised as spin–orbit coupling raises r²SCAN's. The code is our DFT code, but for the channel's lattice and spin–orbit shift and the glass's ε∞, which are VASP's.", "check_against_measurements": {"summary": "This method failed its check, against internal photoemission from one group on 12 channels and photoemission from seven groups on silicon. Between channels, a change in the insulator's conduction edge over the channel's valence edge was 0.68 eV off (root mean square), where 0.5 was allowed and predicting no change gives 0.70. A change of insulator was 0.69 eV off for electrons, against 0.64, and 0.87 for holes, against 0.92. Without silica, both were about twice as far off as predicting no change. Against internal photoemission, the conduction edges of insulators other than silica lay 0.5 eV too low on silicon, on average, and 0.5 eV too high on germanium. Barriers for holes were 0.7 eV too high on average, and Al₂O₃'s and HfO₂'s on silicon 0.9 to 2.3 eV too high. Nine of the alloy channels weren't compared, SiGe among them. The channel's gap, which the barrier for electrons subtracts, is unchecked, as are the density, the permittivity and the bonds.", "properties": {}}, "caveats": ["The potential feels no long-range field, and it sets where the ions near the interface end up, and so the interface's dipole. Melting eight pairs again in r²SCAN moved their mean barriers by up to 0.7 eV, and the standard errors leave that out.", "A stack has a gap if r²SCAN gives it over 0.3 eV at its one k-point. The others are averaged in, and the mean is unsound if they are the majority.", "By our own rule, a cell is partly crystallised if its cations' strongest Bragg peak is over half a perfect crystal's. Glassy ones have 0.15 to 0.4 of it, and some lie between.", "The hybrid's gaps of these glasses can miss those of real films by about 2 eV either way. Silica's is 9.9 eV against a measured 8.9 (Afanas'ev and Stesmans, 2000)."], "this_stack": {"electron_barrier_ev": null, "hole_barrier_ev": null, "r2scan_gap_at_one_k_point_ev": 0.045}, "mean_of_all_stacks": {"electron_barrier_ev": null, "hole_barrier_ev": null, "percent_with_a_gap": 20.0}, "partly_crystallised": false, "strongest_bragg_peak_of_the_cations": 0.147, "mean_atom_of_the_channel_faces": {"bonds_to_insulator_anions": 3.0, "bonds_to_insulator_cations": 0.062, "bonds_along_the_face": 0.0, "share_with_under_four_bonds": 0.0}, "largest_force_left_ev_angstrom": 0.072, "quench_ps": 13.8, "structure_from_learned_potential": {"lattice_angstrom": [[11.81, 0.0, 0.0], [0.0, 11.81, 0.0], [0.0, 0.0, 35.23]], "sites_fractional": [["In", 0.0213, 0.0035, 0.4167], ["In", 0.2541, 0.2516, 0.4089], ["In", 0.9593, 0.5047, 0.4156], ["In", 0.2584, 0.7291, 0.4148], ["In", 0.5096, 0.0221, 0.435], ["In", 0.7033, 0.2678, 0.4589], ["In", 0.4869, 0.488, 0.4089], ["In", 0.7655, 0.7869, 0.4295], ["P", 0.1085, 0.3808, 0.3791], ["P", 0.3893, 0.1189, 0.3756], ["P", 0.1357, 0.8708, 0.3752], ["P", 0.3834, 0.6297, 0.3676], ["P", 0.6375, 0.3601, 0.3788], ["P", 0.8738, 0.1293, 0.3826], ["P", 0.6302, 0.8923, 0.3835], ["P", 0.8565, 0.6413, 0.3736], ["In", 0.9906, 0.2423, 0.3366], ["In", 0.2555, 0.0024, 0.3354], ["In", 0.0007, 0.7506, 0.3358], ["In", 0.2443, 0.4979, 0.3345], ["In", 0.5063, 0.2523, 0.3358], ["In", 0.7583, 0.0068, 0.3382], ["In", 0.5175, 0.7665, 0.3358], ["In", 0.7452, 0.4959, 0.3361], ["P", 0.125, 0.125, 0.2933], ["P", 0.375, 0.375, 0.2933], ["P", 0.125, 0.625, 0.2933], ["P", 0.375, 0.875, 0.2933], ["P", 0.625, 0.125, 0.2933], ["P", 0.875, 0.375, 0.2933], ["P", 0.625, 0.625, 0.2933], ["P", 0.875, 0.875, 0.2933], ["In", 0.0, 0.0, 0.2514], ["In", 0.25, 0.25, 0.2514], ["In", 0.0, 0.5, 0.2514], ["In", 0.25, 0.75, 0.2514], ["In", 0.5, 0.0, 0.2514], ["In", 0.75, 0.25, 0.2514], ["In", 0.5, 0.5, 0.2514], ["In", 0.75, 0.75, 0.2514], ["P", 0.125, 0.375, 0.2095], ["P", 0.375, 0.125, 0.2095], ["P", 0.125, 0.875, 0.2095], ["P", 0.375, 0.625, 0.2095], ["P", 0.625, 0.375, 0.2095], ["P", 0.875, 0.125, 0.2095], ["P", 0.625, 0.875, 0.2095], ["P", 0.875, 0.625, 0.2095], ["In", 0.0, 0.25, 0.1676], ["In", 0.25, 0.0, 0.1676], ["In", 0.0, 0.75, 0.1676], ["In", 0.25, 0.5, 0.1676], ["In", 0.5, 0.25, 0.1676], ["In", 0.75, 0.0, 0.1676], ["In", 0.5, 0.75, 0.1676], ["In", 0.75, 0.5, 0.1676], ["P", 0.125, 0.125, 0.1257], ["P", 0.375, 0.375, 0.1257], ["P", 0.125, 0.625, 0.1257], ["P", 0.375, 0.875, 0.1257], ["P", 0.625, 0.125, 0.1257], ["P", 0.875, 0.375, 0.1257], ["P", 0.625, 0.625, 0.1257], ["P", 0.875, 0.875, 0.1257], ["In", 0.0022, 0.9996, 0.0833], ["In", 0.2536, 0.2464, 0.0824], ["In", 0.996, 0.5068, 0.0832], ["In", 0.255, 0.7445, 0.082], ["In", 0.496, 0.0018, 0.0841], ["In", 0.7482, 0.2538, 0.0853], ["In", 0.5025, 0.4967, 0.082], ["In", 0.7416, 0.7565, 0.0819], ["P", 0.1104, 0.3655, 0.0442], ["P", 0.3851, 0.1297, 0.04], ["P", 0.122, 0.868, 0.0422], ["P", 0.3752, 0.615, 0.04], ["P", 0.6397, 0.3828, 0.0415], ["P", 0.8685, 0.1246, 0.0451], ["P", 0.5923, 0.8601, 0.0425], ["P", 0.887, 0.6474, 0.0423], ["In", 0.952, 0.2822, 0.0019], ["In", 0.2675, 0.9719, 0.0038], ["In", 0.9796, 0.7844, 0.9879], ["In", 0.2412, 0.4733, 0.002], ["In", 0.5541, 0.226, 0.9981], ["In", 0.7271, 0.9971, 0.012], ["In", 0.4755, 0.7079, 0.9804], ["In", 0.7688, 0.5233, 0.9992], ["O", 0.3652, 0.1689, 0.5955], ["P", 0.6876, 0.1953, 0.6602], ["O", 0.2205, 0.1758, 0.7175], ["O", 0.6641, 0.7314, 0.7667], ["O", 0.05, 0.5566, 0.7999], ["O", 0.8601, 0.6927, 0.9495], ["P", 0.8311, 0.3961, 0.6789], ["O", 0.8457, 0.9032, 0.6355], ["O", 0.672, 0.0409, 0.4617], ["O", 0.0425, 0.1595, 0.7994], ["O", 0.4733, 0.8206, 0.9342], ["O", 0.9252, 0.6979, 0.6479], ["O", 0.2124, 0.0689, 0.6357], ["P", 0.3211, 0.1246, 0.6352], ["P", 0.5836, 0.0342, 0.8021], ["Sn", 0.9751, 0.5204, 0.7497], ["P", 0.3237, 0.2662, 0.5674], ["P", 0.9548, 0.2541, 0.7906], ["O", 0.6216, 0.9678, 0.5286], ["P", 0.7085, 0.5177, 0.464], ["P", 0.0195, 0.3683, 0.63], ["O", 0.8506, 0.9908, 0.7994], ["O", 0.4611, 0.5456, 0.9511], ["Sn", 0.8608, 0.5865, 0.6062], ["O", 0.362, 0.0438, 0.4659], ["O", 0.9687, 0.0212, 0.4723], ["P", 0.4802, 0.9322, 0.6405], ["O", 0.3838, 0.36, 0.4289], ["O", 0.2283, 0.4438, 0.8851], ["O", 0.9146, 0.2957, 0.8305], ["O", 0.3446, 0.5763, 0.4452], ["O", 0.5939, 0.4552, 0.4625], ["O", 0.9458, 0.8, 0.4426], ["O", 0.0432, 0.0307, 0.9094], ["P", 0.4313, 0.9412, 0.9295], ["O", 0.3898, 0.3626, 0.9208], ["O", 0.5407, 0.2097, 0.4626], ["O", 0.2866, 0.8095, 0.4665], ["O", 0.8071, 0.0523, 0.5154], ["O", 0.3522, 0.949, 0.7267], ["O", 0.4248, 0.0506, 0.6509], ["O", 0.9761, 0.2888, 0.5989], ["O", 0.2967, 0.5599, 0.6519], ["Sn", 0.2235, 0.4948, 0.6069], ["O", 0.1685, 0.0636, 0.9612], ["P", 0.7533, 0.7644, 0.956], ["O", 0.4086, 0.2518, 0.5355], ["P", 0.46, 0.4182, 0.9551], ["O", 0.6291, 0.9142, 0.725], ["O", 0.2878, 0.5495, 0.8116], ["O", 0.3968, 0.3818, 0.9916], ["O", 0.8322, 0.029, 0.7275], ["O", 0.4353, 0.8449, 0.6721], ["Sn", 0.5484, 0.8238, 0.5583], ["O", 0.2013, 0.2392, 0.5568], ["P", 0.8073, 0.0596, 0.7682], ["P", 0.3105, 0.2604, 0.7033], ["Sn", 0.2587, 0.5588, 0.705], ["O", 0.1037, 0.786, 0.9447], ["P", 0.8558, 0.41, 0.8489], ["O", 0.7768, 0.4634, 0.5724], ["O", 0.2055, 0.6431, 0.5828], ["O", 0.1956, 0.3666, 0.9518], ["O", 0.7186, 0.3256, 0.5184], ["O", 0.396, 0.4651, 0.5047], ["O", 0.5164, 0.015, 0.9089], ["O", 0.2924, 0.7782, 0.9771], ["O", 0.9742, 0.9712, 0.9759], ["O", 0.6629, 0.6773, 0.9727], ["P", 0.0114, 0.5947, 0.8391], ["O", 0.1231, 0.4525, 0.5557], ["P", 0.3423, 0.5732, 0.4885], ["O", 0.4964, 0.8452, 0.4605], ["P", 0.2087, 0.7126, 0.9508], ["O", 0.951, 0.3376, 0.6666], ["Sn", 0.4192, 0.3081, 0.4817], ["Sn", 0.2893, 0.5974, 0.866], ["O", 0.1732, 0.093, 0.4343], ["O", 0.4032, 0.9968, 0.9679], ["O", 0.439, 0.8957, 0.6023], ["O", 0.161, 0.0607, 0.8467], ["O", 0.8613, 0.6374, 0.7593], ["P", 0.7914, 0.4228, 0.5319], ["O", 0.4019, 0.8662, 0.5254], ["O", 0.2399, 0.2346, 0.8971], ["O", 0.6171, 0.0489, 0.8419], ["O", 0.7888, 0.1211, 0.647], ["O", 0.1124, 0.6391, 0.8609], ["P", 0.3806, 0.8315, 0.713], ["O", 0.4225, 0.7217, 0.8441], ["O", 0.2898, 0.7437, 0.7107], ["O", 0.1049, 0.6596, 0.4332], ["P", 0.1672, 0.1089, 0.8069], ["O", 0.9411, 0.644, 0.561], ["O", 0.1929, 0.0151, 0.7784], ["O", 0.8545, 0.1933, 0.7711], ["O", 0.6373, 0.6537, 0.8425], ["O", 0.3186, 0.9473, 0.9046], ["O", 0.9668, 0.4815, 0.8603], ["P", 0.7086, 0.9735, 0.4972], ["Sn", 0.0436, 0.3062, 0.5471], ["O", 0.6735, 0.087, 0.7732], ["O", 0.7461, 0.713, 0.6167], ["O", 0.2646, 0.2302, 0.4729], ["O", 0.7068, 0.8377, 0.9247], ["O", 0.9813, 0.1644, 0.5258], ["O", 0.0015, 0.3487, 0.7672], ["Sn", 0.2068, 0.0701, 0.9006], ["O", 0.6157, 0.2536, 0.6325], ["Sn", 0.7668, 0.6417, 0.8041], ["O", 0.8552, 0.4485, 0.7171], ["P", 0.4, 0.8103, 0.4869], ["P", 0.3843, 0.5018, 0.7858], ["O", 0.2567, 0.1985, 0.8002], ["O", 0.2747, 0.687, 0.9138], ["O", 0.4176, 0.2199, 0.7249], ["O", 0.2237, 0.5881, 0.5031], ["Sn", 0.7422, 0.9769, 0.679], ["O", 0.28, 0.3823, 0.7066], ["P", 0.9087, 0.1132, 0.4938], ["O", 0.4632, 0.5385, 0.8693], ["O", 0.9073, 0.6741, 0.8388], ["O", 0.794, 0.436, 0.4442], ["Sn", 0.3349, 0.0994, 0.7556], ["P", 0.2561, 0.3541, 0.9146], ["O", 0.9409, 0.5954, 0.4668], ["O", 0.0596, 0.7405, 0.5001], ["P", 0.0134, 0.7031, 0.4614], ["O", 0.147, 0.3582, 0.6358], ["O", 0.5717, 0.3549, 0.9544], ["O", 0.3679, 0.5605, 0.7468], ["O", 0.1698, 0.6028, 0.9701], ["O", 0.5767, 0.9002, 0.793], ["O", 0.8019, 0.4705, 0.8145], ["O", 0.4754, 0.7817, 0.7412], ["P", 0.8226, 0.7793, 0.6468], ["O", 0.9868, 0.1768, 0.9564], ["O", 0.1851, 0.05, 0.5064], ["Sn", 0.6898, 0.0313, 0.9086], ["O", 0.0039, 0.494, 0.6208], ["O", 0.6928, 0.6334, 0.4473], ["O", 0.4994, 0.5696, 0.7993], ["O", 0.7624, 0.7975, 0.6853], ["O", 0.8622, 0.4014, 0.9764], ["O", 0.7532, 0.8585, 0.485], ["O", 0.4231, 0.6755, 0.5002], ["O", 0.6058, 0.9373, 0.6431], ["O", 0.3358, 0.2366, 0.6594], ["O", 0.098, 0.5517, 0.7156], ["P", 0.5084, 0.6251, 0.8402], ["P", 0.0341, 0.0584, 0.9524], ["Sn", 0.0944, 0.6242, 0.5416], ["O", 0.338, 0.3807, 0.5871], ["O", 0.7508, 0.2975, 0.6869], ["O", 0.7934, 0.4769, 0.6487], ["O", 0.4033, 0.3802, 0.7868], ["O", 0.788, 0.3771, 0.8814], ["O", 0.7489, 0.5307, 0.5066], ["O", 0.9179, 0.402, 0.5225], ["P", 0.2442, 0.0929, 0.4731], ["O", 0.6362, 0.1184, 0.6912], ["P", 0.5954, 0.8321, 0.7544], ["O", 0.4673, 0.0782, 0.7908], ["O", 0.6525, 0.1014, 0.9725], ["O", 0.8646, 0.2065, 0.4679], ["O", 0.7969, 0.8452, 0.989]]}, "structure_after_r2scan": {"lattice_angstrom": [[11.81, 0.0, 0.0], [0.0, 11.81, 0.0], [0.0, 0.0, 35.23]], "sites_fractional": [["In", 0.0219, 0.9835, 0.4209], ["In", 0.2448, 0.2469, 0.4093], ["In", 0.9506, 0.5018, 0.4167], ["In", 0.2574, 0.7257, 0.4164], ["In", 0.4991, 0.0187, 0.4363], ["In", 0.6885, 0.2631, 0.469], ["In", 0.4808, 0.4844, 0.4123], ["In", 0.7624, 0.7822, 0.429], ["P", 0.1034, 0.3813, 0.3801], ["P", 0.3861, 0.1182, 0.3768], ["P", 0.1361, 0.8672, 0.3743], ["P", 0.3835, 0.628, 0.3681], ["P", 0.6319, 0.3626, 0.3775], ["P", 0.8858, 0.1114, 0.3795], ["P", 0.6248, 0.8917, 0.3843], ["P", 0.8533, 0.6403, 0.3737], ["In", 0.9925, 0.2446, 0.3362], ["In", 0.2552, 0.0024, 0.3354], ["In", 0.9984, 0.7475, 0.3355], ["In", 0.2427, 0.4963, 0.3352], ["In", 0.503, 0.2494, 0.3357], ["In", 0.7502, 0.0017, 0.3376], ["In", 0.5169, 0.7657, 0.3359], ["In", 0.7431, 0.4955, 0.3355], ["P", 0.125, 0.125, 0.2933], ["P", 0.375, 0.375, 0.2933], ["P", 0.125, 0.625, 0.2933], ["P", 0.375, 0.875, 0.2933], ["P", 0.625, 0.125, 0.2933], ["P", 0.875, 0.375, 0.2933], ["P", 0.625, 0.625, 0.2933], ["P", 0.875, 0.875, 0.2933], ["In", 0.0, 0.0, 0.2514], ["In", 0.25, 0.25, 0.2514], ["In", 0.0, 0.5, 0.2514], ["In", 0.25, 0.75, 0.2514], ["In", 0.5, 0.0, 0.2514], ["In", 0.75, 0.25, 0.2514], ["In", 0.5, 0.5, 0.2514], ["In", 0.75, 0.75, 0.2514], ["P", 0.125, 0.375, 0.2095], ["P", 0.375, 0.125, 0.2095], ["P", 0.125, 0.875, 0.2095], ["P", 0.375, 0.625, 0.2095], ["P", 0.625, 0.375, 0.2095], ["P", 0.875, 0.125, 0.2095], ["P", 0.625, 0.875, 0.2095], ["P", 0.875, 0.625, 0.2095], ["In", 0.0, 0.25, 0.1676], ["In", 0.25, 0.0, 0.1676], ["In", 0.0, 0.75, 0.1676], ["In", 0.25, 0.5, 0.1676], ["In", 0.5, 0.25, 0.1676], ["In", 0.75, 0.0, 0.1676], ["In", 0.5, 0.75, 0.1676], ["In", 0.75, 0.5, 0.1676], ["P", 0.125, 0.125, 0.1257], ["P", 0.375, 0.375, 0.1257], ["P", 0.125, 0.625, 0.1257], ["P", 0.375, 0.875, 0.1257], ["P", 0.625, 0.125, 0.1257], ["P", 0.875, 0.375, 0.1257], ["P", 0.625, 0.625, 0.1257], ["P", 0.875, 0.875, 0.1257], ["In", 0.0016, 0.9994, 0.0835], ["In", 0.2523, 0.2478, 0.0828], ["In", 0.9955, 0.5067, 0.0835], ["In", 0.2548, 0.7439, 0.0818], ["In", 0.4938, 0.0036, 0.0842], ["In", 0.7483, 0.2544, 0.0855], ["In", 0.5003, 0.499, 0.0826], ["In", 0.7424, 0.7552, 0.0817], ["P", 0.1103, 0.366, 0.0443], ["P", 0.3822, 0.1304, 0.0397], ["P", 0.1213, 0.8677, 0.0421], ["P", 0.3763, 0.6164, 0.0394], ["P", 0.636, 0.3827, 0.042], ["P", 0.8679, 0.1251, 0.045], ["P", 0.5883, 0.8572, 0.0431], ["P", 0.8887, 0.6465, 0.042], ["In", 0.9519, 0.2839, 0.0022], ["In", 0.2683, 0.9707, 0.0034], ["In", 0.985, 0.7881, 0.9872], ["In", 0.2391, 0.4752, 0.0015], ["In", 0.5485, 0.2256, 0.9989], ["In", 0.7236, 0.9972, 0.0132], ["In", 0.4782, 0.7088, 0.9788], ["In", 0.7624, 0.5229, 0.0003], ["O", 0.3516, 0.1648, 0.5968], ["P", 0.6754, 0.1959, 0.661], ["O", 0.2111, 0.187, 0.7195], ["O", 0.6513, 0.7338, 0.7685], ["O", 0.0436, 0.567, 0.7993], ["O", 0.8644, 0.7108, 0.9478], ["P", 0.8204, 0.3971, 0.6801], ["O", 0.837, 0.9079, 0.6356], ["O", 0.6563, 0.0427, 0.4654], ["O", 0.0389, 0.1693, 0.8068], ["O", 0.4719, 0.8174, 0.9316], ["O", 0.9217, 0.7039, 0.6472], ["O", 0.2039, 0.0636, 0.6389], ["P", 0.3108, 0.1227, 0.6372], ["P", 0.58, 0.0438, 0.8015], ["Sn", 0.9643, 0.521, 0.7512], ["P", 0.3091, 0.263, 0.5696], ["P", 0.9477, 0.2559, 0.7934], ["O", 0.6184, 0.9556, 0.5311], ["P", 0.7041, 0.5152, 0.4645], ["P", 0.0081, 0.366, 0.631], ["O", 0.8444, 0.9848, 0.797], ["O", 0.4716, 0.5441, 0.9518], ["Sn", 0.8562, 0.5898, 0.6076], ["O", 0.3552, 0.0513, 0.4682], ["O", 0.9589, 0.0188, 0.4734], ["P", 0.4716, 0.9329, 0.6423], ["O", 0.3709, 0.3592, 0.4302], ["O", 0.2215, 0.4393, 0.8841], ["O", 0.893, 0.2953, 0.8314], ["O", 0.3422, 0.5774, 0.4466], ["O", 0.5894, 0.4524, 0.4638], ["O", 0.9463, 0.8038, 0.4418], ["O", 0.0418, 0.0342, 0.9096], ["P", 0.4324, 0.9395, 0.9288], ["O", 0.3864, 0.369, 0.9205], ["O", 0.5264, 0.2142, 0.465], ["O", 0.2766, 0.8116, 0.4678], ["O", 0.7982, 0.0496, 0.5166], ["O", 0.3394, 0.9561, 0.727], ["O", 0.4174, 0.0518, 0.6521], ["O", 0.9619, 0.2896, 0.5994], ["O", 0.2775, 0.5666, 0.6526], ["Sn", 0.2092, 0.4934, 0.6085], ["O", 0.169, 0.0641, 0.9615], ["P", 0.7564, 0.7737, 0.9593], ["O", 0.3928, 0.25, 0.537], ["P", 0.4598, 0.4172, 0.9552], ["O", 0.6225, 0.9133, 0.7253], ["O", 0.2778, 0.5412, 0.8123], ["O", 0.3946, 0.3833, 0.9915], ["O", 0.8263, 0.0324, 0.7258], ["O", 0.4299, 0.8482, 0.6746], ["Sn", 0.5357, 0.8178, 0.5615], ["O", 0.1873, 0.2346, 0.5587], ["P", 0.8033, 0.0594, 0.7671], ["P", 0.3035, 0.2658, 0.7037], ["Sn", 0.2472, 0.5637, 0.7062], ["O", 0.1101, 0.7927, 0.944], ["P", 0.8443, 0.4134, 0.85], ["O", 0.7702, 0.4708, 0.5744], ["O", 0.1992, 0.64, 0.5823], ["O", 0.193, 0.3699, 0.9518], ["O", 0.7076, 0.3276, 0.5247], ["O", 0.3886, 0.4653, 0.5059], ["O", 0.5168, 0.0151, 0.9086], ["O", 0.2962, 0.7759, 0.9773], ["O", 0.9732, 0.974, 0.9759], ["O", 0.6686, 0.6801, 0.9733], ["P", 0.0034, 0.5971, 0.8391], ["O", 0.1131, 0.4505, 0.5555], ["P", 0.3339, 0.5727, 0.49], ["O", 0.4847, 0.8427, 0.4609], ["P", 0.2088, 0.7127, 0.9519], ["O", 0.9378, 0.3357, 0.6672], ["Sn", 0.3997, 0.3059, 0.4835], ["Sn", 0.2795, 0.594, 0.8661], ["O", 0.1679, 0.0856, 0.4343], ["O", 0.4062, 0.9912, 0.9679], ["O", 0.4285, 0.894, 0.6045], ["O", 0.1654, 0.0544, 0.8473], ["O", 0.8469, 0.6345, 0.76], ["P", 0.7839, 0.4267, 0.5345], ["O", 0.3951, 0.8696, 0.5264], ["O", 0.2407, 0.233, 0.8985], ["O", 0.6138, 0.0646, 0.8408], ["O", 0.777, 0.1238, 0.6476], ["O", 0.1042, 0.6394, 0.8617], ["P", 0.3702, 0.8377, 0.715], ["O", 0.4074, 0.718, 0.8439], ["O", 0.2802, 0.7496, 0.7114], ["O", 0.1007, 0.6594, 0.433], ["P", 0.1624, 0.1116, 0.8089], ["O", 0.934, 0.641, 0.561], ["O", 0.1791, 0.0241, 0.7776], ["O", 0.8584, 0.1891, 0.7707], ["O", 0.6245, 0.6559, 0.8433], ["O", 0.3188, 0.9471, 0.9044], ["O", 0.9608, 0.4802, 0.8582], ["P", 0.7001, 0.9689, 0.4987], ["Sn", 0.033, 0.3049, 0.5483], ["O", 0.6713, 0.0914, 0.7718], ["O", 0.7413, 0.7163, 0.6167], ["O", 0.2451, 0.2302, 0.4739], ["O", 0.7029, 0.8565, 0.9322], ["O", 0.9707, 0.1658, 0.5254], ["O", 0.9941, 0.3526, 0.771], ["Sn", 0.2063, 0.0688, 0.9013], ["O", 0.5992, 0.2482, 0.6331], ["Sn", 0.7557, 0.6433, 0.8054], ["O", 0.8461, 0.4427, 0.719], ["P", 0.39, 0.8111, 0.4885], ["P", 0.3748, 0.5015, 0.7855], ["O", 0.2535, 0.2, 0.8022], ["O", 0.2731, 0.6738, 0.9161], ["O", 0.4106, 0.2213, 0.7241], ["O", 0.2126, 0.5837, 0.5021], ["Sn", 0.7334, 0.9769, 0.6797], ["O", 0.2785, 0.3891, 0.705], ["P", 0.8984, 0.1106, 0.4945], ["O", 0.4535, 0.5369, 0.87], ["O", 0.8982, 0.6753, 0.8396], ["O", 0.7889, 0.4325, 0.4453], ["Sn", 0.3258, 0.1067, 0.7566], ["P", 0.2535, 0.3543, 0.9147], ["O", 0.9335, 0.6002, 0.4664], ["O", 0.0548, 0.741, 0.5003], ["P", 0.0106, 0.7044, 0.4615], ["O", 0.1349, 0.3527, 0.6366], ["O", 0.5674, 0.3472, 0.9541], ["O", 0.3562, 0.5686, 0.7479], ["O", 0.16, 0.6104, 0.9737], ["O", 0.5734, 0.9087, 0.7939], ["O", 0.788, 0.4732, 0.8159], ["O", 0.4631, 0.791, 0.7441], ["P", 0.8171, 0.7833, 0.6467], ["O", 0.9891, 0.1802, 0.9569], ["O", 0.1725, 0.0439, 0.5064], ["Sn", 0.6884, 0.042, 0.9127], ["O", 0.9969, 0.4929, 0.622], ["O", 0.6872, 0.6298, 0.447], ["O", 0.4896, 0.5667, 0.8], ["O", 0.7583, 0.799, 0.6855], ["O", 0.8592, 0.4029, 0.9776], ["O", 0.7489, 0.8593, 0.4833], ["O", 0.4098, 0.6771, 0.5028], ["O", 0.5978, 0.9387, 0.6436], ["O", 0.3242, 0.2368, 0.6598], ["O", 0.0858, 0.5506, 0.716], ["P", 0.4967, 0.6237, 0.8409], ["P", 0.0341, 0.0613, 0.9527], ["Sn", 0.0868, 0.6225, 0.5419], ["O", 0.3234, 0.3777, 0.589], ["O", 0.7354, 0.3011, 0.6862], ["O", 0.7868, 0.4821, 0.6506], ["O", 0.3945, 0.3802, 0.7828], ["O", 0.7807, 0.3868, 0.8839], ["O", 0.7429, 0.5298, 0.5073], ["O", 0.9077, 0.4008, 0.5235], ["P", 0.2333, 0.091, 0.4743], ["O", 0.6257, 0.1189, 0.6921], ["P", 0.5863, 0.8369, 0.7562], ["O", 0.4646, 0.086, 0.7886], ["O", 0.6503, 0.1019, 0.9732], ["O", 0.85, 0.2, 0.4674], ["O", 0.8002, 0.8435, 0.9949]]}, "definitions": "The barrier for holes is the channel's valence edge less the insulator's, and that for electrons is the insulator's conduction edge less the channel's. By our own rule, the glass's valence edge passes over one filled level for every 20 anions, which in oxides usually puts it 0.2 to 0.7 eV under the highest, and with nitrogen can put it further. Its conduction edge passes over up to as many empty levels that are spread over fewer than ten atoms.", "notes_on_the_results": {"why_null": "Most of this design's stacks have no gap, so charge can cross their interfaces and pin the line-up. The mean barriers are left null, as are those of each stack with no gap."}, "run_times": ["r²SCAN and HSE06 on the channel's crystal in our DFT code (8 atoms): 28 s on 16 vCPUs (AMD EPYC).", "melt, quench and vibrations of the glass with PET-MAD, 6 runs (114 atoms): 1,634 to 2,052 s each on 4 vCPUs (AMD EPYC, Intel Xeon).", "r²SCAN relaxation of the glass in our DFT code, 6 runs (114 atoms): 377 to 1,208 s each on 16 vCPUs (AMD EPYC, Intel Xeon).", "levels of the glass in our DFT code, once with HSE06 and twice with dielectric-dependent PBE0, 6 runs (114 atoms): 309 to 858 s each on 16 vCPUs (AMD EPYC, Intel Xeon).", "melt and quench of the insulator on the channel with PET-MAD, 10 runs (254 atoms): 630 to 1,626 s each on 16 vCPUs (AMD EPYC, Intel Xeon).", "r²SCAN relaxation of the stack in our DFT code, 10 runs (254 atoms): 309 to 1,168 s each on 16 vCPUs (AMD EPYC, Intel Xeon)."]}